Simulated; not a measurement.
{"formula": "CeI2Br6", "space_group": "C2/c", "property": "effective masses", "method": {"name": "r²SCAN+rVV10 without spin–orbit coupling or phonons, as the bare bands' conductivity masses, averaged over each edge's carriers at 300 K", "program": "The DFT code and BoltzTraP2 26.3.1"}, "notes": ["A carrier's mass is the harmonic mean over directions.", "The distance to the next band is the least at one k-point, among the states within 0.1 eV of the edge.", "A density-of-states mass gives the effective density of states at 300 K, and can lie under the conductivity mass where a band isn't parabolic.", "Spin–orbit coupling on its heavy atoms can change the masses markedly.", "Values are capped at 50 mₑ. A heavier mass is only rough, and the interpolation's noise can make it far too light.", "Coordinates of k are in the reciprocal axes of the conventional cell.", "The remaining notes are on the crystal's structure and ground state.", "r²SCAN leaves the 4f electron of trivalent Ce at the Fermi level, which can make an insulator a metal. A partly filled 4f shell has several states in r²SCAN, and a calculation can end in one that is up to 0.1 eV per atom above the lowest.", "The ground state's two gaps alone don't show whether spin–orbit coupling has inverted the bands.", "With spin–orbit coupling a gap in r²SCAN+rVV10 is usually too narrow, unless the bands are inverted, so it needn't be nearer the real one than the gap without."], "caution": "Some of these results are doubtful; see the notes after them.", "structure": {"cell": {"a": 14, "b": 12.969, "c": 7.716, "beta": 98.78}, "sites": [["Ce", "4e", 0, 0.0868, 0.25], ["I", "8f", 0.1368, 0.5001, 0.1621], ["Br", "8f", 0.1049, 0.0749, 0.9576], ["Br", "8f", 0.1245, 0.2246, 0.406], ["Br", "8f", 0.1343, 0.3534, 0.9095]], "relaxed_in": "r²SCAN+rVV10", "starting_structure": "a calculated one from the Alexandria database"}, "values": {"electron_mass_mₑ": "over 50", "electron_masses_by_direction_mₑ": {"along c": "over 50", "normal to the bc plane": "over 50", "along b": "over 50"}, "electron_density_of_states_mass_mₑ": 32, "effective_density_of_conduction_states_at_300_K_per_cm3": 4.5e+21, "conduction_bottom_at": "zone-boundary point k = (0.5, 0.5, 0)", "distance_to_the_next_conduction_band_eV": 0.0, "hole_mass_mₑ": 5.0, "hole_masses_by_direction_mₑ": {"at 2° from the normal to the ab plane": 2.1, "at 2° from a": 16, "along b": 17}, "hole_density_of_states_mass_mₑ": 4.5, "effective_density_of_valence_states_at_300_K_per_cm3": 2.4e+20, "valence_top_at": "Γ", "distance_to_the_next_valence_band_eV": 0.09}, "ground_state": {"method": "r²SCAN+rVV10", "program": "dft", "energy_above_hull_meV_per_atom": 60, "magnetic_order": "none"}, "notes_on_the_results": {"notes": ["The conduction band comes within 0.02 eV of its bottom at Γ too.", "Electrons, whose edge lies at the zone-boundary point k = (0.5, 0.5, 0): 240 mₑ along c, 1900 normal to the bc plane and 4400 along b, with a harmonic mean of 620. Their band comes within 0.02 eV of that edge at Γ, where the gap counts as direct. Their density-of-states mass, with all bands and valleys, is 31.8 mₑ. At the edge's own wavevector, the next band lies 0.01 eV higher. Among the states within 0.1 eV of the edge, that vertical distance falls to zero.", "The gap of these bands, 0.26 eV, is well under HSE06's with spin–orbit coupling, 0.82, so their edges may be other states than the real ones, or have other shapes.", "The conduction band may be cerium's 4f, which r²SCAN misplaces.", "A check of the slopes at some points suggests that the interpolation makes the electrons about 10% too heavy.", "The remaining notes are on the crystal's structure and ground state.", "In r²SCAN+rVV10, a gap as narrow as this crystal's is often half the real one, or less.", "Its Ce comes out tetravalent, with no moment, which is doubtful in a compound without N, O, F or Cl: in our tests Ce was trivalent in all 30 such compounds that had a gap and a measured structure, though most of their formulas ask for that. So the real crystal, if it exists, may have moments on Ce, and then a narrower gap or none, whatever the method's usual error."], "on_the_method": {"known_error": "We have no test on bands as narrow as its electrons' and holes', whose masses depend strongly on the functional, and whose real carriers often hop as small polarons."}}, "run_times": {"this_property": ["r²SCAN+rVV10 single point with band energies, 5 runs (18 atoms, 36 k-points): from 9 s (bands at 30 k-points) to 1.9 min (bands at 320 k-points) on 16 vCPUs, summing to 3.9 min.", "BoltzTraP2, band interpolation and Boltzmann transport (18 atoms, 18 bands, 379 irreducible k-points): 8 s on 4 vCPUs (AMD EPYC).", "Together these used 63 vCPU-minutes."]}}